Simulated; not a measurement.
{"formula": "CdSiP2", "space_group": "I-42d", "property": "the optical frequencies, with the atoms that move in each", "method": {"name": "lattice dynamics at Γ, starting from the crystal as relaxed in optB88-vdW", "program": "VASP 6.6.1", "run_in": "optB88-vdW", "as_run": ["VASP calculated the vibrations at Γ from displacements in optB88-vdW, for the relaxed crystal."], "in_general": "The harmonic frequencies at the zone centre of the primitive cell are calculated in the ground state's own method and magnetic order, for a metal or an insulator. They leave out the longitudinal shift, anharmonicity and the rest of the zone, so they can't show that a crystal is stable. Against 15 or more crystals' measurements, r²SCAN's and HSE06's highest frequency was typically 2 or 3% off, more if soft. Our DFT code gives the force constants, or VASP the forces on displaced atoms, from which our own scripts take them. The scripts impose the crystal's symmetry and the acoustic sum rule, and find the modes."}, "notes": ["VASP calculated the vibrations at Γ from displacements in optB88-vdW, for the relaxed crystal."], "structure": {"cell": {"a": 5.717, "c": 10.576}, "sites": [["Cd", "4a", 0, 0, 0], ["Si", "4b", 0, 0, 0.5], ["P", "8d", 0.2949, 0.25, 0.125]], "relaxed_in": "optB88-vdW", "starting_structure": "a calculated one from the Open Quantum Materials Database"}, "values": {"lowest_optical_vibration_at_Γ_in_cm⁻¹": 64, "highest_vibration_at_Γ_without_the_longitudinal_shift_in_cm⁻¹": 457}, "notes_on_the_results": {"notes": ["Optical vibrations at Γ in cm⁻¹, each with the element that has the largest share of its kinetic energy: 64 (×2, 82% Cd), 84 (92% Cd), 104 (37% Cd), 148 (×2, 35% Cd), 240 (×2, 49% P), 275 (×2, 86% P), 288 (100% P), 291 (85% P), 304 (60% P), 310 (100% P), 361 (100% P), 425 (65% Si), 427 (×2, 60% Si), 457 (55% P), 457 (×2, 54% Si). In a polar crystal these are the transverse frequencies.", "Each element's frequency in cm⁻¹, if one of its atoms moved in every primitive cell, all in step, with the other atoms held, as a root mean square over sites and directions: Cd 118, Si 355 and P 310. The root mean square of all the frequencies at Γ, with the three acoustic ones as zero, is 288 cm⁻¹."]}, "run_times": {"this_calculation": ["VASP, optB88-vdW forces in one displaced cell for Γ phonons, 7 runs (8 atoms, 147 k-points): 94 s to 2.4 min each on 16 vCPUs, summing to 14 min."]}}